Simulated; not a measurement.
{"series": "Ions by the loss of Cl from WH₄₋ₙClₙ, in the gas", "what_changes": "the number of H ligands that Cl replaces, n", "about": "These values are gathered from the members' own records, and the series may have further members that aren't given here. A pair of members is compared in the methods that have both. The methods disagree on it if two put it in opposite orders, each by more than any stated margin, and it's otherwise too close to tell if one is within that margin. Signs are counted likewise. A percentage is null where the mean size is within the margin. Agreement between methods doesn't show that they're right.", "quantities": [{"quantity": "the threshold at 0 K of dissociative attachment, with the electron on what is lost, in eV", "methods_and_checks": ["A threshold is the least energy that an electron has to bring for the parts at rest, with no barrier or resonance calculated, and a negative one means that the step gives out energy. Single points in PySCF, in a triple-zeta basis with diffuse functions (quadruple zeta for CCSD(T)), on ωB97X-D3(BJ) structures, with a shared spin–orbit shift and, unless the value is vertical, zero-point energy. A member may never have been made. Each ion has the lowest form that any start reached. Other isomers weren't searched for, and may lie lower. Thresholds of attachment aren't checked against measurements."], "members": [{"member": "e⁻ + WH2Cl2 → WH2Cl + Cl⁻", "ωB97M-V": 0.88, "PBE0-D3(BJ)": 0.92, "r²SCAN-D4": 0.99, "B2GP-PLYP-D3(BJ)": 1.01, "CCSD(T)": 0.88}, {"member": "e⁻ + WHCl3 → WHCl2 + Cl⁻", "ωB97M-V": 0.69, "PBE0-D3(BJ)": 0.76, "r²SCAN-D4": 0.87, "B2GP-PLYP-D3(BJ)": 0.85, "CCSD(T)": 0.7}, {"member": "e⁻ + WCl4 → WCl3 + Cl⁻", "ωB97M-V": 0.21, "PBE0-D3(BJ)": 0.32, "r²SCAN-D4": 0.45, "B2GP-PLYP-D3(BJ)": 0.4, "CCSD(T)": 0.21}], "agreement": {"margin": 0.05, "all methods": {"on_each_member's_sign": {"agree": 3, "disagree": 0}, "on_each_pair's_order": {"agree": 3, "disagree": 0}}, "PBE0-D3(BJ) against ωB97M-V": {"on_each_member's_sign": {"agree": 3, "disagree": 0}, "on_each_pair's_order": {"agree": 3, "disagree": 0}, "mean_difference": 0.0733, "mean_absolute_difference_as_percent_of_the_mean_size": 12.4, "mean_absolute_difference_in_changes_between_members_as_percent_of_their_mean_size": 10.4}, "r²SCAN-D4 against ωB97M-V": {"on_each_member's_sign": {"agree": 3, "disagree": 0}, "on_each_pair's_order": {"agree": 3, "disagree": 0}, "mean_difference": 0.177, "mean_absolute_difference_as_percent_of_the_mean_size": 29.8, "mean_absolute_difference_in_changes_between_members_as_percent_of_their_mean_size": 19.4}, "B2GP-PLYP-D3(BJ) against ωB97M-V": {"on_each_member's_sign": {"agree": 3, "disagree": 0}, "on_each_pair's_order": {"agree": 3, "disagree": 0}, "mean_difference": 0.16, "mean_absolute_difference_as_percent_of_the_mean_size": 27.0, "mean_absolute_difference_in_changes_between_members_as_percent_of_their_mean_size": 9.0}, "CCSD(T) against ωB97M-V": {"on_each_member's_sign": {"agree": 3, "disagree": 0}, "on_each_pair's_order": {"agree": 3, "disagree": 0}, "mean_difference": 0.00333, "mean_absolute_difference_as_percent_of_the_mean_size": 0.6, "mean_absolute_difference_in_changes_between_members_as_percent_of_their_mean_size": 1.5}}}, {"quantity": "the threshold at 0 K of dissociative ionisation, in eV", "methods_and_checks": ["A threshold is the least energy that an electron has to bring for the parts at rest, with no barrier or resonance calculated, and a negative one means that the step gives out energy. Single points in PySCF, in a triple-zeta basis with diffuse functions (quadruple zeta for CCSD(T)), on ωB97X-D3(BJ) structures, with a shared spin–orbit shift and, unless the value is vertical, zero-point energy. A member may never have been made. Each ion has the lowest form that any start reached. Other isomers weren't searched for, and may lie lower. The check that follows covers only the members that are marked as within it. On 16 measured thresholds of dissociative ionisation (of halomethanes, three hydrides and three carbonyls), ωB97M-V is off by a mean of 0.25 eV (2.1%), which passes the limit of 3% that was set beforehand, as do its trends."], "members": [{"member": "e⁻ + WH2Cl2 → WH2Cl⁺ + Cl + 2 e⁻", "ωB97M-V": 12.89, "PBE0-D3(BJ)": 12.87, "r²SCAN-D4": 12.98, "B2GP-PLYP-D3(BJ)": 12.89, "CCSD(T)": 12.83}, {"member": "e⁻ + WHCl3 → WHCl2⁺ + Cl + 2 e⁻", "ωB97M-V": 12.44, "PBE0-D3(BJ)": 12.41, "r²SCAN-D4": 12.44, "B2GP-PLYP-D3(BJ)": 12.39, "CCSD(T)": 12.33}, {"member": "e⁻ + WCl4 → WCl3⁺ + Cl + 2 e⁻", "note": "The singlet of WCl3⁺ lies too close to its triplet to be sure of its spin.", "ωB97M-V": 12.11, "PBE0-D3(BJ)": 12.07, "r²SCAN-D4": 12.09, "B2GP-PLYP-D3(BJ)": 12.05, "CCSD(T)": 11.99}], "agreement": {"margin": 0.05, "all methods": {"on_each_member's_sign": {"agree": 3, "disagree": 0}, "on_each_pair's_order": {"agree": 3, "disagree": 0}}, "PBE0-D3(BJ) against ωB97M-V": {"on_each_member's_sign": {"agree": 3, "disagree": 0}, "on_each_pair's_order": {"agree": 3, "disagree": 0}, "mean_difference": -0.03, "mean_absolute_difference_as_percent_of_the_mean_size": 0.2, "mean_absolute_difference_in_changes_between_members_as_percent_of_their_mean_size": 2.6}, "r²SCAN-D4 against ωB97M-V": {"on_each_member's_sign": {"agree": 3, "disagree": 0}, "on_each_pair's_order": {"agree": 3, "disagree": 0}, "mean_difference": 0.0233, "mean_absolute_difference_as_percent_of_the_mean_size": 0.3, "mean_absolute_difference_in_changes_between_members_as_percent_of_their_mean_size": 14.1}, "B2GP-PLYP-D3(BJ) against ωB97M-V": {"on_each_member's_sign": {"agree": 3, "disagree": 0}, "on_each_pair's_order": {"agree": 3, "disagree": 0}, "mean_difference": -0.0367, "mean_absolute_difference_as_percent_of_the_mean_size": 0.3, "mean_absolute_difference_in_changes_between_members_as_percent_of_their_mean_size": 7.7}, "CCSD(T) against ωB97M-V": {"on_each_member's_sign": {"agree": 3, "disagree": 0}, "on_each_pair's_order": {"agree": 3, "disagree": 0}, "mean_difference": -0.0967, "mean_absolute_difference_as_percent_of_the_mean_size": 0.8, "mean_absolute_difference_in_changes_between_members_as_percent_of_their_mean_size": 7.7}}}, {"quantity": "the threshold at 0 K of dissociative attachment, with the electron on what remains, in eV", "methods_and_checks": ["A threshold is the least energy that an electron has to bring for the parts at rest, with no barrier or resonance calculated, and a negative one means that the step gives out energy. Single points in PySCF, in a triple-zeta basis with diffuse functions (quadruple zeta for CCSD(T)), on ωB97X-D3(BJ) structures, with a shared spin–orbit shift and, unless the value is vertical, zero-point energy. A member may never have been made. Each ion has the lowest form that any start reached. Other isomers weren't searched for, and may lie lower. Thresholds of attachment aren't checked against measurements."], "members": [{"member": "e⁻ + WH2Cl2 → WH2Cl⁻ + Cl", "ωB97M-V": 2.94, "PBE0-D3(BJ)": 2.89, "r²SCAN-D4": 3.06, "B2GP-PLYP-D3(BJ)": 3.05, "CCSD(T)": 2.8}, {"member": "e⁻ + WHCl3 → WHCl2⁻ + Cl", "ωB97M-V": 2.49, "PBE0-D3(BJ)": 2.51, "r²SCAN-D4": 2.69, "B2GP-PLYP-D3(BJ)": 2.65, "CCSD(T)": 2.41}, {"member": "e⁻ + WCl4 → WCl3⁻ + Cl", "ωB97M-V": 1.96, "PBE0-D3(BJ)": 2.06, "r²SCAN-D4": 2.29, "B2GP-PLYP-D3(BJ)": 2.17, "CCSD(T)": 1.88}], "agreement": {"margin": 0.05, "all methods": {"on_each_member's_sign": {"agree": 3, "disagree": 0}, "on_each_pair's_order": {"agree": 3, "disagree": 0}}, "PBE0-D3(BJ) against ωB97M-V": {"on_each_member's_sign": {"agree": 3, "disagree": 0}, "on_each_pair's_order": {"agree": 3, "disagree": 0}, "mean_difference": 0.0233, "mean_absolute_difference_as_percent_of_the_mean_size": 2.3, "mean_absolute_difference_in_changes_between_members_as_percent_of_their_mean_size": 15.3}, "r²SCAN-D4 against ωB97M-V": {"on_each_member's_sign": {"agree": 3, "disagree": 0}, "on_each_pair's_order": {"agree": 3, "disagree": 0}, "mean_difference": 0.217, "mean_absolute_difference_as_percent_of_the_mean_size": 8.8, "mean_absolute_difference_in_changes_between_members_as_percent_of_their_mean_size": 21.4}, "B2GP-PLYP-D3(BJ) against ωB97M-V": {"on_each_member's_sign": {"agree": 3, "disagree": 0}, "on_each_pair's_order": {"agree": 3, "disagree": 0}, "mean_difference": 0.16, "mean_absolute_difference_as_percent_of_the_mean_size": 6.5, "mean_absolute_difference_in_changes_between_members_as_percent_of_their_mean_size": 10.2}, "CCSD(T) against ωB97M-V": {"on_each_member's_sign": {"agree": 3, "disagree": 0}, "on_each_pair's_order": {"agree": 3, "disagree": 0}, "mean_difference": -0.1, "mean_absolute_difference_as_percent_of_the_mean_size": 4.1, "mean_absolute_difference_in_changes_between_members_as_percent_of_their_mean_size": 6.1}}}]}